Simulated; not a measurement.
{"formula": "TlCaSCl", "space_group": "R3m", "property": "effective masses", "method": {"name": "r²SCAN+rVV10 without spin–orbit coupling or phonons, as the bare bands' conductivity masses, averaged over each edge's carriers at 300 K", "program": "The DFT code and BoltzTraP2 26.3.1", "known_error": "In our tests against HSE06 with spin–orbit coupling, r²SCAN's mean masses were 8% off for the electrons of 12 semiconductors and 13% off for the holes of nine, which were mostly too light."}, "notes": ["A carrier's mass is the harmonic mean over directions.", "The distance to the next band is the least at one k-point, among the states within 0.1 eV of the edge.", "Spin–orbit coupling on its heavy atoms can change the masses markedly.", "Coordinates of k are in the reciprocal axes of the conventional cell.", "The remaining notes are on the crystal's structure and ground state.", "Without spin–orbit coupling, the gap in r²SCAN+rVV10 of a halide of Tl or Pb is typically about 10% too narrow.", "With spin–orbit coupling a gap in r²SCAN+rVV10 is usually too narrow, so it needn't be nearer the real one than the gap without."], "structure": {"cell": {"a": 4.041, "c": 23.308}, "sites": [["Tl", "3a", 0, 0, 0], ["Ca", "3a", 0, 0, 0.1887], ["S", "3a", 0, 0, 0.5868], ["Cl", "3a", 0, 0, 0.7892]], "relaxed_in": "r²SCAN+rVV10", "starting_structure": "a calculated one from the Alexandria database"}, "values": {"electron_mass_mₑ": 1.2, "electron_masses_by_direction_mₑ": {"in the ab plane": 1.0, "along c": 1.7}, "electron_density_of_states_mass_mₑ": 2.6, "effective_density_of_conduction_states_at_300_K_per_cm3": 1.1e+20, "conduction_bottom_at": "zone-boundary point k = (0.5, 0, 0.5)", "distance_to_the_next_conduction_band_eV": 1.07, "hole_mass_mₑ": 0.83, "hole_masses_by_direction_mₑ": {"in the ab plane": 1.6, "along c": 0.42}, "hole_density_of_states_mass_mₑ": 0.98, "effective_density_of_valence_states_at_300_K_per_cm3": 2.4e+19, "valence_top_at": "zone-boundary point k = (0, 0, 1.5)", "distance_to_the_next_valence_band_eV": 0.47}, "ground_state": {"method": "r²SCAN+rVV10", "program": "dft", "energy_above_hull_meV_per_atom": 20, "magnetic_order": "none"}, "run_times": {"this_property": ["r²SCAN+rVV10 single point with band energies, 6 runs (4 atoms, 100 k-points): from 4 s (bands at 22 k-points) to 14 s (bands at 283 k-points) on 4 vCPUs (AMD EPYC), summing to 51 s.", "BoltzTraP2, band interpolation and Boltzmann transport (4 atoms, 2 bands, 578 irreducible k-points): 34 s on 4 vCPUs (Intel Xeon).", "Together these used 5.7 vCPU-minutes."]}}